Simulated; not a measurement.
{"formula": "TmNi2P2", "space_group": "I4/mmm", "property": "electric field gradients and quadrupole couplings", "method": {"name": "r²SCAN", "program": "our DFT code", "known_error": "In our tests on 74 crystals, 83 quadrupole couplings of various elements lay typically 10% from the measured ones, and within 25% four times in five, though small ones can be far off."}, "notes": ["The gradients are for atoms at rest. Vzz is the tensor's principal value of largest size. A coupling is the size of eQVzz/h, for the isotope's tabulated quadrupole moment Q (Stone, IAEA, INDC(NDS)-0833, 2021).", "The gradient at Ni is less sure than the known error says. In our repeats of gradients over 0.3 × 10²¹ V/m² that passed our other checks, our DFT code's and VASP's sizes differed by over a quarter at 17 of 48 sites of Ni and 12 of 44 of Ir, against 4% of all others.", "In our tests on five metals of lanthanides with 4f in the core, each relaxed in both codes, our DFT code's and VASP's gradients at atoms other than the lanthanide and Pt differed by up to a quarter, and small ones and their asymmetries by more.", "Any hyperfine field from the 4f moments of Tm is left out.", "The remaining notes are on the crystal's structure and ground state.", "Tm is calculated as trivalent, with its 4f electrons held in the core, so their moment and levels are left out. Its PAW file is pslibrary's, regenerated with an added f projector that was set by agreement with VASP."], "caution": "Some of these results are doubtful; see the notes after them.", "values": {"sites": {"Tm": {"Vzz_1e21_V_per_m2": null}, "Ni": {"Vzz_1e21_V_per_m2": 1.16, "asymmetry": 0.0, "Vzz_axis": "along c", "isotope": "61Ni", "quadrupole_coupling_size_MHz": 4.53, "highest_NQR_line_MHz": 2.26}, "P": {"Vzz_1e21_V_per_m2": 5.94, "asymmetry": 0.0}}}, "structure": {"cell": {"a": 3.828, "c": 9.248}, "sites": [["Tm", "2a", 0, 0, 0], ["Ni", "4d", 0, 0.5, 0.25], ["P", "4e", 0, 0, 0.3773]], "relaxed_in": "r²SCAN", "starting_structure": "a calculated one from the Materials Project"}, "ground_state": {"method": "r²SCAN", "program": "our DFT code", "energy_above_hull_meV_per_atom": 0, "magnetic_order_without_4f_moments": "none"}, "notes_on_the_results": {"notes": ["In 10²¹ V/m², Vzz comes out as −4.29 (asymmetry 0.00) at Tm. That isn't given as a value, since the 4f electrons are frozen as a round shell, which leaves out their own gradient.", "By Löwdin's projections, Ni's d orbitals hold 8.94 electrons, and dxy + dx²−y² − (dxz + dyz)/2 − dz² is +0.06, with z along the axis of Vzz. These counts move charge from anions to cations, so they compare only between sites with like neighbours, and to about 0.03 electron. A positive imbalance makes Vzz more positive, but uneven p orbitals, which aren't counted, often outweigh it.", "At P, a coarser mesh of k-points may change the gradient by up to a quarter, or by 0.04 × 10²¹ V/m² where it is small."]}, "run_times": {"this_property": ["Our DFT code, r²SCAN single point with electric field gradients, 2 runs (5 atoms): 13 s (3,087 k-points) and 28 s (6,561 k-points) on 4 vCPUs (AMD EPYC).", "Our DFT code, r²SCAN single point (5 atoms, 1,600 k-points): 12 s on 4 vCPUs (AMD EPYC).", "Together these used 3.5 vCPU-minutes."]}}